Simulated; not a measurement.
{"formula": "Gd2Sn2O7", "space_group": "Fd-3m", "property": "Mössbauer parameters", "of": {"nucleus": "119Sn"}, "method": {"name": "r²SCAN", "program": "dft", "known_error": "In our tests its isomer shifts missed 27 measured ones by 0.12 mm/s on average, and its splittings were typically a quarter off, and too large for tin(II)."}, "notes": ["The parameters are for atoms at rest. The splitting has the sign of eQVzz, for the excited nucleus's tabulated quadrupole moment Q of −132 mb (Stone, IAEA, INDC(NDS)-0833, 2021).", "The hyperfine field rests on the calculated magnetic order, leaves out its orbital and dipolar parts, and isn't given as a value. At Sb in Pd₂MnSb it was 15% too large (Phys. Rev. C 13, OSTI 7362589).", "The isomer shift is against CaSnO₃ or SnO₂, from the density at the nucleus by a straight line that is fitted to measured shifts. How well it ranks similar crystals hasn't been tested.", "Spin–orbit coupling is left out, which can move the gradients at and beside Gd and Sn. In our tests it moved some heavy elements' by next to nothing, and Bi's in Bi₂Se₃ by over half.", "The gradients are those of the magnetic state, whose order, uneven filling of the orbitals or slight distortion can give a site a gradient or an asymmetry that the structure's symmetry forbids.", "The remaining notes are on the crystal's structure and ground state.", "The gap in r²SCAN is typically 20 to 30% too narrow, by our tests.", "r²SCAN can choose the wrong magnetic order, or give one to a crystal that really has none."], "values": {"sites": {"Sn": {"isomer_shift_mm_per_s": 0.12, "quadrupole_splitting_mm_per_s": -0.7, "Vzz_1e21_V_per_m2": 8.43, "asymmetry": 0, "Vzz_axis": "along ⟨111⟩", "contact_hyperfine_field_T": null}}}, "structure": {"origin_choice": 2, "cell": {"a": 10.478}, "sites": [["Gd", "16c", 0, 0, 0], ["Sn", "16d", 0.5, 0.5, 0.5], ["O", "8a", 0.125, 0.125, 0.125], ["O", "48f", 0.4144, 0.125, 0.125]], "relaxed_in": "r²SCAN", "starting_structure": "a calculated one from the Materials Project"}, "ground_state": {"method": "r²SCAN", "program": "dft", "energy_above_hull_meV_per_atom": 0, "magnetic_order": "antiferromagnetic"}, "notes_on_the_results": {"notes": ["At Sn the calculation gives a contact hyperfine field of size 0.8 T.", "By Löwdin's projections, Sn's valence shell holds 0.82 s and 1.48 p electrons, of which the p orbital along the axis of Vzz holds 0.48 electrons, and the two across it 0.50 each on average. These counts move charge from anions to cations, so they compare only between sites with like neighbours, and to about 0.03 electron. So small an imbalance says little about the gradient. In a few test crystals an s electron was worth about +3.6 mm/s of shift, and a p electron −0.4."]}, "run_times": {"this_property": ["r²SCAN single point with electric field gradients (22 atoms, 5×5×5 k-mesh, spin-polarised): 33 s on 16 vCPUs (AMD EPYC).", "r²SCAN single point (22 atoms, 5×5×5 k-mesh, spin-polarised): 44 s on 16 vCPUs (Intel Xeon).", "Together these used 21 vCPU-minutes."]}}